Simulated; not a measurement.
{"material": "amorphous As₁₃Sb₁₀Te₅₃Se₂₄", "nominal_atomic_percent": {"As": 13.0, "Sb": 10.0, "Se": 24.0, "Te": 53.0}, "how_its_cells_were_made": "A learned potential (a NEP) cooled 6 melts of about 100 atoms (starting temperature 1200 K) at 0.7 K/ps, under 0.3 GPa, and another, PET-MAD, annealed them. VASP, in r²SCAN+rVV10 without spin, then relaxed each glass's atoms and volume at 0 K. The melts were cooled under a load, which was chosen to bring six trial glasses near their measured densities. So fast a quench leaves more disorder than a real glass has, and the composition may really crystallise or unmix.", "cell": "Number 4 of 6. One cell's values scatter about the glass's.", "atoms_in_the_cell": {"As": 14, "Sb": 10, "Se": 25, "Te": 55}, "structure": {"method": "A learned potential's quench, last relaxed in r²SCAN+rVV10 by our DFT code.", "cubic_cell_side_angstrom": 15.115, "positions_angstrom": {"As": [[8.41, 3.26, 13.15], [14.16, 11.49, 2.37], [14.33, 6.85, 6.36], [6.57, 0.32, 1.13], [8.51, 1.77, 7.35], [9.5, 2.37, 0.17], [0.5, 12.4, 10.29], [6.02, 13.05, 14.0], [9.7, 9.42, 14.85], [4.77, 9.36, 1.64], [11.89, 2.94, 6.6], [1.77, 10.22, 3.63], [1.87, 3.3, 2.06], [0.75, 5.07, 9.83]], "Sb": [[2.75, 13.58, 4.36], [12.3, 3.18, 10.55], [11.38, 11.22, 11.09], [5.45, 10.85, 5.44], [2.66, 11.97, 13.8], [1.58, 8.8, 11.63], [5.56, 14.1, 7.47], [8.45, 10.72, 8.39], [3.06, 7.02, 14.6], [13.04, 14.23, 12.82]], "Se": [[5.38, 13.52, 4.7], [2.94, 4.57, 10.73], [14.93, 2.97, 10.65], [5.43, 7.34, 0.56], [11.21, 10.67, 8.55], [11.56, 13.8, 10.71], [12.3, 4.68, 8.18], [5.41, 11.53, 8.02], [6.22, 2.4, 7.1], [11.67, 8.63, 13.65], [3.95, 14.29, 13.71], [2.03, 9.24, 0.25], [2.89, 11.91, 2.3], [9.57, 3.38, 5.98], [8.71, 0.11, 15.03], [8.51, 7.04, 5.86], [0.08, 6.41, 11.73], [6.22, 13.07, 1.3], [9.0, 5.52, 8.88], [2.37, 11.21, 5.74], [1.39, 2.08, 4.14], [5.04, 10.85, 13.81], [3.89, 7.82, 12.28], [2.64, 11.55, 11.15], [14.14, 10.96, 11.52]], "Te": [[2.64, 14.19, 7.84], [10.95, 7.99, 6.18], [4.25, 1.93, 10.34], [6.54, 5.64, 9.76], [11.7, 1.52, 2.5], [2.2, 8.36, 8.9], [14.26, 5.35, 15.03], [13.95, 8.79, 14.9], [7.64, 3.65, 1.64], [6.03, 2.03, 13.24], [11.48, 5.41, 12.17], [8.18, 8.92, 12.75], [8.8, 2.54, 9.9], [8.33, 14.99, 10.7], [9.71, 11.99, 14.34], [5.55, 14.51, 10.45], [12.86, 7.17, 10.47], [5.66, 4.95, 6.7], [4.32, 3.88, 14.43], [0.42, 5.55, 2.32], [11.62, 11.21, 3.1], [12.25, 1.73, 13.26], [11.55, 7.46, 3.43], [10.31, 13.2, 1.69], [11.48, 5.12, 0.56], [0.87, 14.64, 0.64], [7.34, 9.65, 2.58], [7.62, 1.22, 3.44], [11.7, 4.46, 3.22], [14.68, 8.83, 8.11], [1.63, 5.78, 6.11], [4.85, 1.84, 4.22], [8.39, 11.38, 5.3], [14.1, 14.93, 7.32], [14.02, 11.57, 14.88], [0.01, 3.52, 5.73], [8.72, 13.34, 7.31], [2.01, 3.32, 13.0], [5.71, 8.18, 9.18], [0.47, 14.67, 11.64], [2.75, 1.81, 7.93], [8.14, 11.33, 11.32], [0.1, 2.2, 0.29], [12.73, 13.22, 5.51], [7.96, 5.47, 14.36], [14.57, 14.03, 3.05], [4.83, 4.58, 3.88], [3.48, 0.61, 2.04], [3.5, 8.11, 3.6], [8.14, 7.09, 3.38], [10.8, 0.01, 4.6], [10.11, 7.91, 9.17], [4.75, 8.01, 6.39], [11.74, 0.85, 8.26], [14.05, 8.47, 4.28]]}}, "density": {"method": "The volume that VASP's r²SCAN+rVV10 gave after the learned potential's quench.", "known_error": "It was about 4% under the measured density in 32 chalcogenide glasses and films.", "g_per_cm3": 5.41}, "thermal_conductivity": {"method": "Calculated by the harmonic theory of Allen and Feldman, in r²SCAN+rVV10 without spin, by our plane-wave PAW DFT code. That relaxed the cell's atoms again at its volume, to 0.003 eV/Å, and found its force constants by perturbation theory, at 300 eV and Γ. They were interpolated to 4×4×4 wavevectors. The long-ranged forces of the Born charges are left out in this cell, where the filled and empty levels at that k-point, which may be a defect's, lie within 0.5 eV, and the levels there are smeared by 0.05 eV. A mode's diffusivity sums its couplings to the others by the heat flux, and we gave that sum's delta function a Gaussian's standard deviation of 0.27 meV, which is four spacings of the lower half of the modes. The modes have Bose–Einstein statistics, and the structure is frozen at every temperature. Anharmonicity, the long free paths of sound waves, any electrons' heat and a film's interfaces are left out.", "known_error": "It usually reads low, and it failed its check on changes. For about 35 chalcogenide glasses and films at room temperature, it gave a median of about 0.75 of the measured value, and 0.6 to 1.15 for eight in ten. Most bulk selenides read about 0.7, as did Ge₂Sb₂Te₅, the best-measured film, while one laboratory's films and two Te-rich glasses mostly read high. It followed the changes among bulk Ge–Ga–Se glasses, but among like tellurides it did worse than assuming none. Other temperatures are unchecked, and many such glasses soften or crystallise below 600 K.", "at_300_k_w_per_m_k": 0.142, "along_x_y_and_z_at_300_k_w_per_m_k": [0.143, 0.147, 0.135], "by_temperature_w_per_m_k": {"100 K": 0.134, "150 K": 0.139, "200 K": 0.14, "250 K": 0.141, "300 K": 0.142, "400 K": 0.142, "500 K": 0.142, "600 K": 0.143}}, "run_times": ["r²SCAN+rVV10 relaxation, perturbation theory and Allen–Feldman sums in our DFT code (104 atoms): 3,472 s on 16 vCPUs (AMD EPYC)."]}